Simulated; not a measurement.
{"formula": "MgGa2GeO6", "space_group": "C2/c", "property": "orbital make-up of the electronic states", "method": {"name": "r²SCAN, with Löwdin's projections of the states", "program": "our DFT code", "known_error": "In our tests on 61 crystals, our DFT code and VASP agreed within 0.05 eV on a centre and 1 point on a share nine times in ten, but another choice of orbitals often changes a share by 10 to 60% of itself, and typically moves a centre by 0.1 eV, or by 0.3 for an early metal's d and 0.7 for a metal's p."}, "notes": ["Our DFT code projects the states on free atoms' orbitals, made orthogonal by Löwdin's method, and our own script averages over energy, so counts and shares are approximate.", "A shell's centre is the mean energy of the middle 80% of its filled states, over all its element's atoms, and its marks are the means around their 10% and 90% points. Its count includes its share of the bonds, so a formally empty shell has one too.", "What a shell has below the lowest energy that is counted, as in the 2s bands of N, O and F, is left out, so its count can be short.", "Energies are from the valence-band top, and states are counted down to −12 eV, or −17 for Ga 4s and Ge 4s. A shell may have gaps between its marks, so its centre is a mean and needn't be a level. Weight in a distant band can pull a mark far out, and the centre too.", "The shares of the highest filled and the lowest empty state are means over any states that are degenerate with them. Those within 0.3 eV can differ, since a flatter band nearby can outweigh that state.", "The remaining notes are on the crystal's structure and ground state.", "The gap in r²SCAN is typically 20 to 30% too narrow, by our tests."], "caution": "Some of these results are doubtful; see the notes after them.", "structure": {"cell": {"a": 9.076, "b": 10.339, "c": 5.5, "beta": 114.21}, "sites": [["Mg", "4e", 0, 0.0986, 0.25], ["Ga", "8f", 0.1383, 0.4182, 0.1787], ["Ge", "4e", 0, 0.8155, 0.25], ["O", "8f", 0.1076, 0.2434, 0.0726], ["O", "8f", 0.1174, 0.4293, 0.4961], ["O", "8f", 0.1234, 0.0747, 0.6673]], "relaxed_in": "r²SCAN", "starting_structure": "a calculated one from the Alexandria database"}, "values": {"filled_shells": {"Ga 4s": {"electrons_per_atom": 0.5, "centre_eV": -5.55, "lower_mark_eV": -7.4, "upper_mark_eV": -3.3}, "Ga 4p": {"electrons_per_atom": 0.7, "centre_eV": -3.47, "lower_mark_eV": -5.6, "upper_mark_eV": -1.4}, "Ge 4s": {"electrons_per_atom": 0.6, "centre_eV": -7.41, "lower_mark_eV": -8.3, "upper_mark_eV": -5.3}, "Ge 4p": {"electrons_per_atom": 1.0, "centre_eV": -4.39, "lower_mark_eV": -5.9, "upper_mark_eV": -2.8}, "O 2p": {"electrons_per_atom": 5.0, "centre_eV": -2.59, "lower_mark_eV": -5.5, "upper_mark_eV": -0.6}}, "shares_within_0.3_eV_of_the_valence_band_top_percent": {"O 2p": 96, "Ga 4p": 1, "the rest": 2}, "shares_within_0.3_eV_of_the_conduction_band_bottom_percent": {"Ga 4s": 22, "Ge 4s": 14, "O 2p": 13, "Ge 4p": 4, "Ga 4p": 2, "the rest": 45}, "shares_of_the_highest_filled_state_percent": {"O 2p": 97, "Ga 4p": 1, "the rest": 1}, "shares_of_the_lowest_empty_state_percent": {"Ga 4s": 24, "Ge 4s": 14, "O 2p": 10, "Ge 4p": 3, "Ga 4p": 1, "the rest": 48}}, "ground_state": {"method": "r²SCAN", "program": "our DFT code", "energy_above_hull_meV_per_atom": 126, "magnetic_order": "none"}, "notes_on_the_results": {"notes": ["The rest of the states lies in shells that aren't named, such as most elements' outer s, or in no orbital, as between the atoms. At the conduction-band bottom it is so large that the named shells are a poor description. Most metals' empty p shells aren't projected on, so their neighbours' counts and shares take in part of that weight."]}, "run_times": {"this_property": ["Our DFT code, r²SCAN single point with density of states (20 atoms, 80 k-points, 891-point k-mesh for the density of states): 34 s on 16 vCPUs (AMD EPYC)."]}}